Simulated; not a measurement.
{"formula": "Rh2Bi3", "space_group": "R-3c", "property": "optical response and colour of a metal", "method": {"name": "r²SCAN", "program": "dft", "known_error": "In our tests on 21 metals, its reflectance near 633 nm missed the measured one by 4 percentage points in the median, but by 19 to 28 in copper, TiN and AuAl₂, and in an earlier test by 38 in VN."}, "notes": ["The spectrum is that of independent particles, without local fields or spin–orbit coupling. The free electrons' damping isn't calculated, but taken as 0.1 eV. The transitions between bands are smeared by 0.1 eV, and their lifetimes, which would smooth peaks and dips, are left out.", "A reflectance is a flat surface's at normal incidence, and the colour is that of its mirror reflection in daylight. They and ε are means over polarisations. The film is free-standing and has that mean ε, and the sunlight is AM1.5G. The sphere is far smaller than the wavelength, and a value for a range is a mean over photon energy. The dip is the lowest clear local minimum from 390 to 750 nm, and its place is only rough.", "The lowest plasmon is taken as the first energy at which ε₁ rises through zero with an ε₂ under 2, or under 5 if that zero is sharp. The strongest peak of energy loss can lie far higher. Over 8 eV ε₁ often grazes zero, so the plasmon can be many eV wide, and another zero could have counted. Its energy hasn't been tested against measurement."], "values": {"unscreened_plasma_energy_of_free_electrons_eV": 2.62, "least_unscreened_plasma_energy_over_polarisations_eV": 2.21, "polarisation_of_plasmon_and_onset": "across c", "lowest_plasmon_eV": 14.74, "interband_onset_eV": null, "reflectance_percent": {"450 nm": 54, "550 nm": 55, "633 nm": 57, "650 nm": 58}, "permittivity_at_633_nm": {"ε1": -2.2, "ε2": 21}, "dip_in_reflectance": {"wavelength_nm": 490, "reflectance_percent": 52}, "interband_ε2": {"0.5 eV": 96, "0.75 eV": 59, "1 eV": 41, "1.25 eV": 40, "1.5 eV": 30, "2 eV": 21, "3 eV": 20, "5 eV": 6.0}, "plasmonic_quality_−ε1/ε2_at_633_nm": 0.1, "colour_CIELAB": {"L*": 79, "a*": 2, "b*": 1, "C*": 2}, "sunlight_absorbed_by_an_opaque_piece_percent": 39, "daylight_through_a_10_nm_film_percent": 22, "width_of_hyperbolic_range_eV": 0.0, "absorption_of_a_small_sphere_in_water_um2_per_um3": {"400 to 700 nm": 13, "700 to 1350 nm": 4.4}, "mean_interband_ε2_from_800_to_2500_nm": 49}, "structure": {"cell": {"a": 6.969, "c": 17.209}, "sites": [["Rh", "12c", 0, 0, 0.1652], ["Bi", "18e", 0.3377, 0, 0.25]], "relaxed_in": "r²SCAN", "starting_structure": "a calculated one from the Alexandria database"}, "ground_state": {"method": "r²SCAN", "program": "dft", "energy_above_hull_meV_per_atom": 66, "magnetic_order": "none"}, "notes_on_the_results": {"notes": ["The free electrons' plasma energy is 2.62 eV (2.8 across c and 2.2 along c). The plasmon is given for light polarised across c, where the crystal conducts best. With the transitions between bands, the lowest plasmon lies at 14.74 eV, where that polarisation's ε₁ rises through zero and ε₂, with the free electrons' part, is 1.2.", "For light polarised across c, the ε₂ of the transitions between bands is already over 1 at 0.3 eV, the lowest energy that is looked at, so no onset is given. A clear window, in which it stays under 1 just above the plasmon, is looked for only where the plasmon lies under 5 eV.", "At 633 nm, by axis, ε is −3.8 + 22i across c and 1.0 + 20i along c. Depending on the polarisation, it reflects 59% across c and 52% along c, a contrast of 6 points by the unrounded values.", "The absorption of a small sphere of it in water has no strong, clear peak between 0.5 and 5 eV, but rises to 89 μm² per μm³ by 5 eV. The sphere's plasmon needs ε₁ near −3.5 and a small ε₂.", "From 1.66 eV to 3.04 eV, ε₁ is negative for one polarisation and positive for another, and that is the widest of several such stretches. But to count as hyperbolic it has to be larger in size than ε₂ in both, and no such range is 0.05 eV wide. Within that stretch it comes nearest at 2.88 eV, where ε is −3.1 + 20i across c and 3.2 + 20i along c.", "The remaining notes are on the crystal's structure and ground state.", "The crystal's relaxation began in space group C2/c with 10 atoms in the primitive cell, and ended within 0.03 Å of the higher symmetry of space group R-3c."]}, "run_times": {"this_property": ["r²SCAN single point with independent-particle optics (10 atoms, 288 k-points, 168 bands, k·p interpolation between the k-points): 77 s on 16 vCPUs (Intel Xeon)."]}}